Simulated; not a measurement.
{"formula": "AlV4Te8", "space_group": "F-43m", "property": "magnetic ground state among collinear orders", "method": {"name": "r²SCAN+rVV10", "program": "dft", "known_error": "On insulators without a U in our tests, it told rightly whether a magnet has a net moment or is an antiferromagnet in 124 of 135, missed measured ordered moments by 0.4 μB on average, and gave an order to 9 of 22 that really have none. Its competing phases and elements may have used any of our builds. Put on one zero, their energies agreed within 0.13 meV per atom in nine of ten, but about one magnetic run in fifty ended in another state."}, "notes": ["The moments are spins alone, and a site's is that within a sphere whose radius is about 0.4 of its atom's shortest bond.", "A label such as Te1 counts that element's sites, in the structure's order.", "The values with spin–orbit coupling rest on a further run, with no atom moved and the spins started along c. All the others leave it out."], "caution": "Some of these results are doubtful; see the notes after them.", "values": {"magnetic_order": "ferromagnetic", "kind_of_order_is_decided_in_this_method": true, "net_moment_μB_per_formula_unit": 7.0, "magnetisation_T": 0.24, "site_moments_μB": {"V": [1.93, 1.8], "Te1": -0.11, "Te2": [-0.16, -0.2]}, "with_spin_orbit": {"sizes_of_spin_moments_μB": {"V": {"from": 1.81, "to": 1.94}, "Te": {"from": 0.09, "to": 0.19}}, "net_spin_moment_μB_per_formula_unit": 7.11}, "without_it_on_the_same_k_points": {"sizes_of_spin_moments_μB": {"V": {"from": 1.8, "to": 1.93}, "Te": {"from": 0.09, "to": 0.2}}, "net_spin_moment_μB_per_formula_unit": 7.0}, "list_of_orders_from_another_structure_or_filling": [{"order": "parallel spins", "energy_meV_per_magnetic_atom": 0}, {"order": "spins opposed in none of the V–V pairs at 3.34 Å, none at 4.41 Å and all at 4.48 Å", "energy_meV_per_magnetic_atom": 10.1}, {"order": "spins opposed in none of the V–V pairs at 3.34 Å, 2/3 at 4.41 Å and 1/3 at 4.48 Å", "energy_meV_per_magnetic_atom": 13.5}, {"order": "spins opposed in 1/3 of the V–V pairs at 3.34 Å, 2/3 at 4.41 Å and 1/3 at 4.48 Å", "energy_meV_per_magnetic_atom": 105}, {"order": "spins opposed in all of the V–V pairs at 3.34 Å, none at 4.41 Å and none at 4.48 Å", "energy_meV_per_magnetic_atom": 113}]}, "structure": {"cell": {"a": 11.102}, "sites": [["Al", "4a", 0, 0, 0], ["V", "16e", 0.3915, 0.3915, 0.3915], ["Te", "16e", 0.1362, 0.1362, 0.1362], ["Te", "16e", 0.6299, 0.6299, 0.6299]], "relaxed_in": "r²SCAN+rVV10", "starting_structure": "a calculated one, made by putting other elements into a structure from the Materials Project or the Crystallography Open Database and relaxing it with the learned potential PET-OMat"}, "ground_state": {"method": "r²SCAN+rVV10", "program": "dft", "energy_above_hull_meV_per_atom": 19}, "notes_on_the_results": {"notes": ["By their coarse meshes of k-points, the list's energies can be several meV off.", "The runs in the list of orders had another structure, spin state or filling of the orbitals than the ground state, so their energies don't measure the coupling of its spins.", "This is the lowest state found from 22 collinear starts. The list's distances and energies, per V, are from rougher runs with fewer k-points, on one structure close to the final one. With the two compared states relaxed and with the full k-points, the best other state lies 9.2 meV per V higher. The list leaves out further states, from +142 up.", "Parallel spins gain 20 meV per V on leaving the crystal's symmetry, under which the electrons share a degenerate level's orbitals equally. That comes from filling some of those orbitals rather than others, together with the distortion, and mostly from the filling if the atoms hardly move.", "A distortion to a lower symmetry strains the crystal by up to 0.8% and shifts atoms by up to 0.05 Å, which is averaged out in the structure that is given. Before that averaging, 3/4 of V has 6 Te at 2.66 to 2.88 Å and 1/4 has 6 Te (3 at 2.66 and 3 at 2.89 Å).", "Calculated moments can open a gap as narrow as this crystal's in one that is really a metal, as r²SCAN's do in TaSe₂, though a real gap may also be wider."]}}